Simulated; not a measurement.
{"formula": "K2CeAs2O6", "space_group": "P-3m1", "property": "relaxed structure and formation energy", "method": {"name": "r²SCAN", "program": "dft", "known_error": "On oxides and halides in our tests, it missed measured formation enthalpies by 0.07 eV per atom and volumes by 1% on average. Its competing phases and elements may have used any of our builds. Put on one zero, their energies agreed within 0.13 meV per atom in nine of ten, but about one magnetic run in fifty ended in another state."}, "notes": ["The hull is built from a list of measured and predicted phases of these elements, in the same method. Most of those were relaxed by a learned potential and then loosely by DFT, which in a few left the potential's cell as it was.", "The formation energy is relative to bcc K, fcc Ce, black As (not its usual form) and O₂ molecules.", "Our list of phases has no other structure of this formula, so none was compared.", "The gap in r²SCAN is typically 20 to 30% too narrow, by our tests."], "structure": {"cell": {"a": 5.938, "c": 6.94}, "sites": [["K", "2d", "1/3", "2/3", 0.184], ["Ce", "1a", 0, 0, 0], ["As", "2d", "1/3", "2/3", 0.7027], ["O", "6i", 0.1826, 0.8174, 0.8238]], "relaxed_in": "r²SCAN", "before_relaxation": {"source": "a calculated one from the Alexandria database", "space_group": "C2/m", "cell": {"a": 10.41, "b": 6.013, "c": 7.03, "beta": 96.71}, "sites": [["K", "4i", 0.3188, 0, 0.8123], ["Ce", "2a", 0, 0, 0], ["As", "4i", 0.3568, 0, 0.2979], ["O", "4i", 0.1945, 0, 0.1776], ["O", "8j", 0.0773, 0.272, 0.824]]}}, "values": {"formation_energy_eV_per_atom": -2.193, "energy_above_hull_meV_per_atom": 34, "cohesive_energy_eV_per_atom": 4.78, "band_gap_eV": 1.73, "gap_is_direct": true, "least_direct_gap_eV": 1.73, "density_g_per_cm3": 3.64, "volume_Å3_per_atom": 19.26, "magnetic_order": "none", "dimensions_of_bonding": 3, "is_polar": false, "nearest_neighbours_Å": {"As–O": 1.76, "Ce–O": 2.24, "K–O": 2.94}, "neighbours": {"K": "9 O (3 at 2.94 and 6 at 2.97 Å) and 5 As (1 at 3.34, 3 at 3.52 and 1 at 3.60 Å)", "Ce": "6 O at 2.24 Å [CeO₆ octahedron, angles 87 to 93°]", "As": "3 O at 1.76 Å and 5 K (1 at 3.34, 3 at 3.52 and 1 at 3.60 Å)", "O": "1 As at 1.76 Å, 1 Ce at 2.24 Å and 3 K (1 at 2.94 and 2 at 2.97 Å)"}, "shortest_distances_of_other_pairs_Å": {"K–Ce": 3.66}, "lowest_mixture_of_other_formulas": [{"formula": "KAsO2", "space_group": "Pbcm", "share_of_atoms": 0.727, "formation_energy_eV_per_atom": -1.669, "structure_is_from": "the Materials Project"}, {"formula": "CeO2", "space_group": "Fm-3m", "share_of_atoms": 0.273, "formation_energy_eV_per_atom": -3.718, "structure_is_from": "the Materials Project"}], "energy_above_that_mixture_meV_per_atom": 34}, "notes_on_the_results": {"notes": ["DFT reaches this structure both by itself and after a learned potential has taken the relaxation's first steps. No distortion of lower symmetry was looked for, except any that an order of spins or orbitals brings, so the crystal may be unstable against one.", "The crystal's relaxation began in space group C2/m with 11 atoms in the primitive cell, and ended within 0.03 Å of the higher symmetry of space group P-3m1.", "Through its 6 O, Ce shares corners with 6 As. Through its 3 O, As shares corners with 3 Ce. That count leaves out K.", "No moments survive from a start with parallel spins.", "The band gap is direct, at L. The conduction bands are as low at A, to within 0.01 eV."]}, "run_times": {"relaxation_and_ground_state": ["The learned potential PET-MAD, first guess at the structure, which DFT may not use (11 atoms): 12 s on 4 vCPUs (AMD EPYC).", "r²SCAN single point, 2 runs (11 atoms, 48 k-points, spin-polarised): 26 to 29 s each on 4 vCPUs (Intel Xeon).", "r²SCAN relaxation, 3 runs (11 atoms): from 22 s (36 k-points, 5 steps) to 33 s (48 k-points, 7 steps) on 4 vCPUs (Intel Xeon), summing to 83 s.", "r²SCAN relaxation (11 atoms, 180 k-points, 2 steps): 9 s on 16 vCPUs (Intel Xeon).", "r²SCAN single point with band energies (11 atoms, 48 k-points, bands at 91 k-points): 7 s on 16 vCPUs (Intel Xeon).", "r²SCAN single point with band energies, 2 runs (11 atoms, 48 k-points): 19 s (bands at 20 k-points) and 20 s (bands at 57 k-points) on 4 vCPUs (Intel Xeon).", "Together these used 17 vCPU-minutes."]}}